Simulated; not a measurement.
{"formula": "K2AcBiS4", "space_group": "P2/m", "property": "electric field gradients and quadrupole couplings", "method": {"name": "r²SCAN+rVV10", "program": "dft", "known_error": "In our tests on 74 crystals, 83 quadrupole couplings of various elements lay typically 10% from the measured ones, and within 25% four times in five, though small ones can be far off."}, "notes": ["The gradients are for atoms at rest. Vzz is the tensor's principal value of largest size. A coupling is the size of eQVzz/h, for the isotope's tabulated quadrupole moment Q (Stone, IAEA, INDC(NDS)-0833, 2021, and for Bi arXiv:2503.19488). A site's number counts its element's sites in the structure's order. The gradients are calculated with harder PAW data than usual, which can change the gradients at elements other than Bi by about a tenth.", "Spin–orbit coupling is left out, which can move the gradients at and beside Bi. In our tests it moved some heavy elements' by next to nothing, and Bi's in Bi₂Se₃ by over half.", "The remaining notes are on the crystal's structure and ground state.", "Without spin–orbit coupling, the gap in r²SCAN+rVV10 of a compound of Pb, Bi or Po can be far wider than the real one, as it is in PbTe and Bi₂Te₃.", "With spin–orbit coupling a gap in r²SCAN+rVV10 is usually too narrow, so it needn't be nearer the real one than the gap without."], "caution": "Some of these results are doubtful; see the notes after them.", "values": {"sites": {"K1": {"Vzz_1e21_V_per_m2": -1.33, "asymmetry": 0.39, "isotope": "39K", "quadrupole_coupling_size_MHz": 1.94, "highest_NQR_line_MHz": 0.996}, "K2": {"Vzz_1e21_V_per_m2": -0.79, "asymmetry": 0.31, "isotope": "39K", "quadrupole_coupling_size_MHz": 1.16, "highest_NQR_line_MHz": 0.587}, "Bi": {"Vzz_1e21_V_per_m2": -2.65, "asymmetry": 0.89, "Vzz_axis": "at 24° to its shortest bond (to S)", "isotope": "209Bi", "quadrupole_coupling_size_MHz": 27.1, "highest_NQR_line_MHz": 4.21}, "Ac": {"Vzz_1e21_V_per_m2": 14.5, "asymmetry": 0.44}, "S1": {"Vzz_1e21_V_per_m2": -7.51, "asymmetry": 0.36, "isotope": "33S", "quadrupole_coupling_size_MHz": 12.6, "highest_NQR_line_MHz": 6.43}, "S2": {"Vzz_1e21_V_per_m2": 7.2, "asymmetry": 0.12, "isotope": "33S", "quadrupole_coupling_size_MHz": 12.1, "highest_NQR_line_MHz": 6.05}}}, "structure": {"cell": {"a": 7.362, "b": 4.267, "c": 7.721, "beta": 108.59}, "sites": [["K", "1a", 0, 0, 0], ["K", "1e", 0.5, 0.5, 0], ["Bi", "1f", 0, 0.5, 0.5], ["Ac", "1g", 0.5, 0, 0.5], ["S", "2m", 0.2282, 0, 0.7145], ["S", "2n", 0.2496, 0.5, 0.2815]], "relaxed_in": "r²SCAN+rVV10", "starting_structure": "a calculated one from the Alexandria database"}, "ground_state": {"method": "r²SCAN+rVV10", "program": "dft", "energy_above_hull_meV_per_atom": 8, "magnetic_order": "none"}, "notes_on_the_results": {"notes": ["By Löwdin's projections, Bi's p orbital along the axis of Vzz holds 0.71 electrons, and the two across it 0.69 each on average. These counts move charge from anions to cations, so they compare only between sites with like neighbours, and to about 0.03 electron. In our tests an imbalance of under 0.2 electron followed the gradient poorly.", "Where the asymmetry is near 1, Vzz's sign and axis say little."]}, "run_times": {"this_property": ["r²SCAN+rVV10 single point with electric field gradients (8 atoms, 168 k-points, 800 eV cutoff): 38 s on 4 vCPUs (AMD EPYC).", "r²SCAN+rVV10 single point (8 atoms, 168 k-points): 24 s on 4 vCPUs (AMD EPYC).", "Together these used 4.1 vCPU-minutes."]}}